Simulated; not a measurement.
{"formula": "CuAlTeSe", "space_group": "Cc", "property": "Seebeck coefficient against doping and temperature", "of": {"carriers": "electrons"}, "method": {"name": "Boltzmann equation at a constant relaxation time, on HSE06's bands with spin–orbit coupling, as our own script fitted them to its levels and r²SCAN's", "program": "The DFT code and BoltzTraP2 26.3.1"}, "notes": ["BoltzTraP2 interpolated the bands from 348 k-points that symmetry leaves distinct, and misses further points near the edges by about 2 meV.", "Each mass is that of one parabolic band with as many electrons and the same conductivity or Seebeck coefficient.", "The values without an axis are for grains of all orientations side by side. In so low a symmetry the axes are the conductivity's principal ones, which are found anew at each doping and temperature.", "While one sign of carrier conducts, the coefficient depends on how the relaxation time changes with energy, and not on its length. The second set of values has scattering in proportion to the density of states, which in doped crystals missed measurements by more, nearly always falling short, and sometimes had the wrong sign.", "Doping only moves the Fermi level in the static crystal's bands, which is crude at 10²¹ per cm³. Phonon drag and polarons are left out, and whether the crystal can be so doped or so heated isn't calculated.", "The remaining notes are on the crystal's structure and ground state.", "r²SCAN puts Cu's and Ag's filled d levels too high, so such a compound's gap is typically 0.6 to 1.1 eV too narrow, and can close."], "caution": "Some of these results are doubtful; see the notes after them.", "structure": {"cell": {"a": 8.228, "b": 8.225, "c": 7.037, "beta": 124.99}, "sites": [["Cu", "4a", 0, 0.1375, 0], ["Al", "4a", 0.0245, 0.3869, 0.499], ["Te", "4a", 0.1355, 0.1218, 0.7498], ["Se", "4a", 0.1385, 0.3758, 0.2491]], "relaxed_in": "r²SCAN", "starting_structure": "a calculated one from the Open Quantum Materials Database"}, "values": {"net_doping_per_cm3": [1e+18, 1e+19, 1e+20, 1e+21], "seebeck_coefficient_microvolt_per_K": {"300 K": [-255, -96, -57, null], "600 K": [-353, -176, -116, null], "900 K": [-454, -274, -179, null]}, "seebeck_coefficient_with_scattering_by_density_of_states_microvolt_per_K": {"300 K": [-206, -60, 61, null], "600 K": [-290, -113, 26, null], "900 K": [-352, -164, -12, null]}, "seebeck_coefficient_by_axis_microvolt_per_K": {"best conducting": {"300 K": [-255, -96, -57, null], "600 K": [-354, -177, -116, null], "900 K": [-455, -274, -179, null]}, "second": {"300 K": [-256, -96, -56, null], "600 K": [-354, -176, -115, null], "900 K": [-454, -273, -179, null]}, "third": {"300 K": [-255, -95, -58, null], "600 K": [-352, -175, -117, null], "900 K": [-454, -273, -180, null]}}, "conductivity_over_relaxation_time_1e18_per_ohm_m_s": {"300 K": [0.17, 1.6, 11, null], "600 K": [0.16, 1.5, 10, null], "900 K": [0.13, 1.2, 8.9, null]}, "conductivity_over_relaxation_time_by_axis_1e18_per_ohm_m_s": {"best conducting": {"300 K": [0.19, 1.7, 12, null], "600 K": [0.17, 1.6, 11, null], "900 K": [0.14, 1.3, 9.6, null]}, "second": {"300 K": [0.17, 1.6, 11, null], "600 K": [0.15, 1.5, 9.8, null], "900 K": [0.13, 1.2, 8.7, null]}, "third": {"300 K": [0.17, 1.5, 10, null], "600 K": [0.15, 1.4, 9.4, null], "900 K": [0.12, 1.2, 8.4, null]}}, "fermi_level_above_the_conduction_band_bottom_eV": {"300 K": [-0.01, 0.1, 0.35, null], "600 K": [-0.08, 0.07, 0.31, null], "900 K": [-0.19, 0.01, 0.25, null]}, "conductivity_mass_in_electron_masses": {"300 K": [0.16, 0.17, 0.26, null], "600 K": [0.18, 0.19, 0.28, null], "900 K": [0.22, 0.23, 0.32, null]}, "seebeck_mass_in_electron_masses": {"300 K": [0.15, 0.16, 0.42, null], "600 K": [0.17, 0.18, 0.46, null], "900 K": [0.25, 0.27, 0.58, null]}, "highest_power_factor_over_relaxation_time_1e10_W_per_m_K2_s": {"300 K": 11, "600 K": 40, "900 K": 77}, "doping_at_that_power_factor_per_cm3": {"300 K": 5e+20, "600 K": 6e+20, "900 K": 8e+20}, "seebeck_coefficient_at_that_power_factor_microvolt_per_K": {"300 K": -55, "600 K": -100, "900 K": -128}, "with_a_coefficient_of_at_least_100_microvolt_per_K": {"highest_power_factor_over_relaxation_time_1e10_W_per_m_K2_s": {"300 K": 1.6}, "doping_at_that_power_factor_per_cm3": {"300 K": 5e+18}, "seebeck_coefficient_at_that_power_factor_microvolt_per_K": {"300 K": -131}}, "gap_of_these_bands_eV": 2.08}, "ground_state": {"method": "r²SCAN", "program": "dft", "energy_above_hull_meV_per_atom": 16, "magnetic_order": "none"}, "notes_on_the_results": {"notes": ["The bands are r²SCAN's, corrected by a fit to HSE06's own levels at 49 k-points. Near the edges the fit misses a point that is left out of it by about 4 meV, on average.", "The bands have a gap of 2.08 eV, against a gap of 1.46 eV in r²SCAN with spin–orbit coupling.", "Within 0.3 eV of their bottom, the conduction bands have minima at Γ (one valley).", "A null Seebeck coefficient at one doping is where the Fermi level would lie over 0.5 eV beyond the gap, which wasn't calculated.", "The highest power factor is sought among the dopings of 10¹⁷ to 10²¹ per cm³ that give the coefficient the carriers' own sign, and leave the Fermi level within 0.5 eV of the gap. At 300, 600 and 900 K it is still rising at one of those limits. At 300 K its coefficient is under 100 μV/K in size, so the carriers' own conduction of heat would leave a poor thermoelectric."], "on_the_method": {"known_error": "In our only tests with gaps over 1 eV in r²SCAN, on three oxides and TiCoSb, whose gaps reach 2.2 eV, it fell short of all 14 measured coefficients, typically by a third."}}, "run_times": {"this_property": ["r²SCAN+SOC single point with band energies, 8 runs (8 atoms, 60 k-points): from 15 s (bands at 7 k-points) to 62 s (bands at 96 k-points) on 16 vCPUs (AMD EPYC), summing to 4.1 min.", "Gaussian-process model of a hybrid's correction to the bands, 3 runs: 2 to 3 s each on 4 vCPUs (Intel Xeon), summing to 8 s.", "HSE06+SOC single point with band energies, 2 runs (8 atoms, 16 k-points, light settings): 4.0 min (bands at 18 k-points) and 5.7 min (bands at 23 k-points) on 16 vCPUs (AMD EPYC).", "BoltzTraP2, band interpolation and Boltzmann transport (8 atoms, 16 bands, 348 irreducible k-points): 26 s on 4 vCPUs (Intel Xeon).", "BoltzTraP2, band interpolation and search for valleys (8 atoms, 16 bands, 348 irreducible k-points): 21 s on 4 vCPUs (Intel Xeon).", "Together these used 3.7 vCPU-hours."]}}